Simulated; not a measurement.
{"formula": "Sr2B2O5", "space_group": "P2_1/c", "property": "Seebeck coefficient against doping and temperature", "of": {"carriers": "holes"}, "method": {"name": "Boltzmann equation at a constant relaxation time, on HSE06's bands with spin–orbit coupling, as our own script fitted them to its levels and r²SCAN's", "program": "The DFT code and BoltzTraP2 26.3.1", "known_error": "In our only tests with gaps over 1 eV in r²SCAN, on three oxides and TiCoSb, whose gaps reach 2.2 eV, it fell short of all 14 measured coefficients, typically by a third. Our checks add no k-points between the lines that a note describes, so a value can occasionally be off by several times what they show, above all where many bands cross near an edge, as in a supercell."}, "notes": ["Each mass is that of one parabolic band with as many holes and the same conductivity or Seebeck coefficient.", "While one sign of carrier conducts, the coefficient depends on how the relaxation time changes with energy, and not on its length. The second set of values has scattering in proportion to the density of states, which in doped crystals missed measurements by more, nearly always falling short, and sometimes had the wrong sign.", "The highest power factor is sought among the dopings of 10¹⁷ to 10²¹ per cm³ that give the coefficient the carriers' own sign, and leave the Fermi level within 0.5 eV of the gap.", "Doping only moves the Fermi level in the static crystal's bands, which is crude at 10²¹ per cm³. Phonon drag and polarons are left out, and whether the crystal can be so doped or so heated isn't calculated.", "The remaining notes are on the crystal's structure and ground state.", "The gap in r²SCAN is typically 20 to 30% too narrow, by our tests."], "caution": "Some of these results are doubtful; see the notes after them.", "values": {"net_doping_per_cm3": [1e+18, 1e+19, 1e+20, 1e+21], "seebeck_coefficient_microvolt_per_K": {"300 K": [717, 518, 319, 114], "600 K": [756, 557, 358, 156], "900 K": [787, 589, 390, 191]}, "seebeck_coefficient_with_scattering_by_density_of_states_microvolt_per_K": {"300 K": [715, 517, 319, 117], "600 K": [747, 548, 349, 143], "900 K": [771, 573, 374, 171]}, "seebeck_coefficient_by_axis_microvolt_per_K": {"best conducting": {"300 K": [719, 521, 322, 113], "600 K": [748, 549, 350, 144], "900 K": [773, 575, 376, 174]}, "second": {"300 K": [691, 493, 296, 127], "600 K": [811, 613, 416, 233], "900 K": [856, 658, 460, 264]}, "third": {"300 K": [703, 504, null, null], "600 K": [837, 639, 442, 255], "900 K": [872, 674, 475, 276]}}, "conductivity_over_relaxation_time_1e18_per_ohm_m_s": {"300 K": [0.006, 0.06, 0.6, 5.4], "600 K": [0.0043, 0.043, 0.43, 3.8], "900 K": [0.0031, 0.031, 0.3, 2.7]}, "conductivity_over_relaxation_time_by_axis_1e18_per_ohm_m_s": {"best conducting": {"300 K": [0.016, 0.16, 1.6, 15], "600 K": [0.011, 0.11, 1.1, 9.9], "900 K": [0.0077, 0.077, 0.76, 6.6]}, "second": {"300 K": [0.0015, 0.015, 0.14, 1.1], "600 K": [0.0012, 0.012, 0.12, 1.2], "900 K": [0.0012, 0.012, 0.12, 1.2]}, "third": {"300 K": [0.00033, 0.0032, null, null], "600 K": [0.00032, 0.0032, 0.032, 0.32], "900 K": [0.00034, 0.0034, 0.034, 0.34]}}, "fermi_level_below_the_valence_band_top_eV": {"300 K": [-0.16, -0.1, -0.04, 0.04], "600 K": [-0.37, -0.25, -0.13, 0.0], "900 K": [-0.6, -0.42, -0.24, -0.05]}, "conductivity_mass_in_electron_masses": {"300 K": [4.7, 4.7, 4.7, 5.2], "600 K": [6.5, 6.5, 6.6, 7.4], "900 K": [9.2, 9.2, 9.3, 10]}, "seebeck_mass_in_electron_masses": {"300 K": [5.6, 5.6, 5.5, 4.2], "600 K": [3.8, 3.8, 3.8, 3.2], "900 K": [3.2, 3.2, 3.2, 3.0]}, "highest_power_factor_over_relaxation_time_1e10_W_per_m_K2_s": {"300 K": 9.1, "600 K": 9.8, "900 K": 9.9}, "doping_at_that_power_factor_per_cm3": {"300 K": 4e+20, "600 K": 6e+20, "900 K": 9e+20}, "seebeck_coefficient_at_that_power_factor_microvolt_per_K": {"300 K": 188, "600 K": 197, "900 K": 198}, "gap_of_these_bands_eV": 6.09}, "structure": {"cell": {"a": 7.768, "b": 5.337, "c": 11.877, "beta": 92.86}, "sites": [["Sr", "4e", 0.1186, 0.0459, 0.368], ["Sr", "4e", 0.376, 0.5883, 0.1604], ["B", "4e", 0.1602, 0.0451, 0.0837], ["B", "4e", 0.34, 0.5695, 0.4046], ["O", "4e", 0.0989, 0.5963, 0.6682], ["O", "4e", 0.1461, 0.2029, 0.5718], ["O", "4e", 0.2521, 0.6044, 0.5055], ["O", "4e", 0.3568, 0.1542, 0.8534], ["O", "4e", 0.3932, 0.7133, 0.8577]], "relaxed_in": "r²SCAN", "starting_structure": "a measured one from the Crystallography Open Database"}, "ground_state": {"method": "r²SCAN", "program": "dft", "energy_above_hull_meV_per_atom": 3, "magnetic_order": "none"}, "notes_on_the_results": {"notes": ["The bands are r²SCAN's, corrected by a fit to HSE06's own levels at 36 k-points. Near the edges the fit misses a point that is left out of it by about 2 meV, on average.", "The bands have a gap of 6.09 eV, against a gap of 4.95 eV in r²SCAN with spin–orbit coupling.", "Within 0.3 eV of their top, the valence bands have maxima at Γ (one valley), at the zone-boundary point k = (0.5, 0, −0.5) (one valley, 0.02 eV lower), at a point near k = (0, 0.15, 0) (2 valleys, 0.20 eV lower) and at the zone-boundary point k = (0.5, 0.5, −0.5) (one valley, 0.27 eV lower). Here k is in the reciprocal axes of the conventional cell. Valleys with a barrier of under 15 meV between them count as one. Where two bands cross, the interpolation can make the crossing look like a valley.", "The sums count the calculated bands' states within 1.2 eV of the band edges, with BoltzTraP2's limit on the Fermi function's argument (fd._FD_XMAX) set to 60. For the second set, our script finds the mean squared velocity at each energy in bins of 0.005 meV, on up to eight randomly shifted k-meshes.", "BoltzTraP2 interpolated the bands from 595 k-points that symmetry leaves distinct, and misses further points near the edges by about 1 meV. The crystal's lattice planes lie up to 11.9 Å apart, so each k-point near a band edge was put on a line of 16 across the zone, at right angles to those planes. As a check, the sums were repeated with lines of half as many, and with a Fourier series that is smoother from one line to the next, each time with other random shifts. That changes the given tables of Seebeck coefficients and conductivities by 5% or less, with a coefficient's size taken as at least 86 μV/K and at most 500. The values along an axis are null wherever it conducts under 2% as well as the best, since the fit's errors of a few meV can exceed the bands' own dispersion along it.", "The values without an axis are for grains of all orientations side by side. In so low a symmetry the axes are the conductivity's principal ones, which are found anew at each doping and temperature. It can conduct under 5% as well along the third as it does at best, so the coefficient there is of little use.", "The remaining notes are on the crystal's structure and ground state.", "Learned potentials relaxed some other structures of this formula and put them higher, and DFT didn't calculate them, so one may still be lower."]}, "run_times": {"this_property": ["r²SCAN+SOC single point with band energies, 5 runs (36 atoms, 24 k-points): from 25 s (bands at 6 k-points) to 64 s (bands at 42 k-points) on 16 vCPUs, summing to 4.2 min.", "Gaussian-process model of a hybrid's correction to the bands, 3 runs: 1 to 2 s each on 4 vCPUs (AMD EPYC), summing to 5 s.", "HSE06+SOC single point with band energies, 5 runs (36 atoms, 12 k-points, bands at 6 k-points, light settings): 93 s to 1.7 min each on 32 vCPUs (AMD EPYC), summing to 8.2 min.", "r²SCAN+SOC single point with band energies, 7 runs (36 atoms, 24 k-points): from 89 s to 2.1 min (both of those: bands at 68 k-points) on 16 vCPUs (Intel Xeon), summing to 13 min.", "BoltzTraP2, band interpolation and Boltzmann transport, 3 runs (36 atoms, 24 bands): from 28 s (301 irreducible k-points) to 37 s (595 irreducible k-points) on 4 vCPUs (AMD EPYC), summing to 98 s.", "BoltzTraP2, band interpolation and search for valleys (36 atoms, 24 bands, 124 irreducible k-points): 4 s on 4 vCPUs (AMD EPYC).", "Together these used 9.0 vCPU-hours."]}}